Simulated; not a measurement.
{"formula": "CaBi", "space_group": "P4/mmm", "property": "Bader charges", "method": {"name": "r²SCAN+rVV10, with Bader's analysis of the density", "program": "our DFT code", "known_error": "In our tests on over 100 crystals, our DFT code's and VASP's mean charges of an element differed by 0.01 e in the median, and by about 0.3 e at most, in perchlorates, where our DFT code's match a calculation with all the electrons."}, "notes": ["A Bader charge is not an oxidation state: in a salt it's usually smaller, and in an alloy it also counts how the atoms share the space.", "Our own script averages the atoms' charges, and gives any maximum of the density on a bond between two like atoms of a non-metal or metalloid to those atoms.", "Electrons between the atoms, as in an electride, count as an atom's unless the density has a maximum there.", "The values leave out spin–orbit coupling."], "caution": "The crystal's structure or ground state is in some doubt; see the notes after the results.", "structure": {"cell": {"a": 3.736, "c": 4.322}, "sites": [["Ca", "1a", 0, 0, 0], ["Bi", "1d", 0.5, 0.5, 0.5]], "relaxed_in": "r²SCAN+rVV10", "starting_structure": "a calculated one from the Alexandria database"}, "values": {"mean_charges_e": {"Ca": 1.36, "Bi": -1.36}, "mean_basin_volumes_Å3": {"Ca": 15.6, "Bi": 44.8}}, "ground_state": {"method": "r²SCAN+rVV10", "program": "our DFT code", "energy_above_hull_meV_per_atom": 74, "magnetic_order": "none"}, "notes_on_the_results": {"notes": ["The remaining notes are on the crystal's structure and ground state.", "The crystal's relaxation began in space group Pmmm with 2 atoms in the primitive cell, and ended within 0.03 Å of the higher symmetry of space group P4/mmm.", "Another structure of this formula, one built by analogy with a form of CaAs, in space group P6_3/mmc, lies 73 meV per atom below the crystal."]}, "run_times": {"this_property": ["Our DFT code, r²SCAN+rVV10 single point with Bader charges (2 atoms, 3,432 k-points): 38 s on 4 vCPUs (Intel Xeon)."]}}